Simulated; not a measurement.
{"formula": "InGa3N4", "space_group": "P-43m", "property": "point defect", "of": {"defect": "Sn on In's site"}, "method": {"name": "HSE06 supercell at one k-point, with the atoms held where r²SCAN left them after a search in PBEsol, and corrected for its size", "program": "VASP 6.6.1, with our DFT code for the band gap and the permittivities, and pydefect 0.10.1 for the correction", "known_error": "Twenty donors' levels were 0.13 eV from measured ones on average, but the eight deeper than 0.1 eV were 0.3 off and the worst 1.2."}, "notes": ["Charges from +1 to −1 were calculated, in a supercell of 72 atoms whose images lie 10.3 Å apart. There, at one mean-value k-point, away from Γ, VASP relaxed ten defect structures with PBEsol, and then, with r²SCAN, the best at each charge that the defect held. A relaxation stops, often at its first step in the second functional, once it is predicted to gain under 4 meV more in the first or 8 meV in the second, and that gain is counted. One that runs out of steps may have up to 50 meV left. The size correction (after Kumagai and Oba) uses a static permittivity of 11.0.", "Only the nearest neighbours are listed, so longer bonds may be left out.", "A shallow level's depth isn't the hybrid's own, since the model takes its mass and permittivity from the study in r²SCAN.", "The remaining notes are on the crystal's structure and ground state.", "The gap in r²SCAN is typically 20 to 30% too narrow, by our tests."], "caution": "Some of these results are doubtful; see the notes after them.", "structure": {"cell": {"a": 4.623}, "sites": [["In", "1a", 0, 0, 0], ["Ga", "3c", 0, 0.5, 0.5], ["N", "4e", 0.2645, 0.2645, 0.2645]], "relaxed_in": "r²SCAN", "starting_structure": "a calculated one from the Alexandria database"}, "values": {"host_band_gap_eV": 2.14, "stable_charges": [1, 0], "further_charges_may_be_stable": true, "transition_levels": [{"charges": "+1/0", "above_valence_band_eV": 2.13, "below_conduction_band_eV": 0.02, "kind": "shallow donor"}]}, "ground_state": {"method": "r²SCAN", "program": "our DFT code", "energy_above_hull_meV_per_atom": 55, "magnetic_order": "none"}, "notes_on_the_results": {"notes": ["VASP then ran HSE06 on two of the defect's structures and on the perfect cell, with the atoms held. Those are the states that were stable in r²SCAN or might become so, and the hybrid hasn't tested any other charge. The valence-band top is the perfect cell's highest level, moved by r²SCAN's step from its k-point to the true top, and the gap of 2.1 eV is HSE06's by our DFT code.", "As the Fermi level rises through the gap, the defect's charge goes from +1 to 0. (+1/0) is shallow: no deeper state of its electron was found, and a hydrogen-like model with a calculated band mass of 0.14 free-electron masses binds it by roughly 0.016 eV. No negative state was found to be stable in the gap.", "Counting from the valence-band top, the study from r²SCAN's energies, in the same gap, has (+1/0) shallow, about 0.016 eV from the conduction-band bottom by a hydrogen-like model.", "At a charge of +1, it has 4 N at 2.07 Å, where In had 4 N at 2.12 Å.", "In HSE06 some of the charge is in a band at a charge of 0, so that state is left out.", "At a charge of −1 the extra electrons spread widely from each of the search's usual starting structures that settled in PBEsol, whose conduction band lies too low. So four distorted starting structures were relaxed again at a k-point where that band lies 0.93 eV higher. None gave a settled structure with those electrons localised in the gap. A DX centre isn't ruled out.", "These further numbers aren't settled. A state at a charge of 0 isn't counted, since some of the charge is in a band. If it is counted, then by HSE06's own states, at +1 and 0, (+1/0) lies 0.79 eV inside the conduction band. The energy of so spread an electron depends on the cell. At its one k-point, the perfect crystal's lowest empty level lies 1.19 eV above the conduction-band bottom, and the electron gains up to 0.15 eV by exchange with itself."]}, "run_times": {"this_property": ["Our DFT code, r²SCAN single point (8 atoms, 5×5×5 k-mesh): 5 s on 4 vCPUs (Intel Xeon Platinum 8375C).", "Our DFT code, HSE06 single point (8 atoms, 128 k-points): 11 s on 16 vCPUs (AMD EPYC).", "Our DFT code, r²SCAN single point with band energies (8 atoms, 256 k-points, bands at 4 k-points): 3 s on 4 vCPUs (Intel Xeon 6975P-C).", "Our DFT code, r²SCAN DFPT Γ-point phonons, permittivity and Born charges with their ground state (8 atoms, 256 k-points, further k-points of its own for the field's response): 55 s on 4 vCPUs (Intel Xeon 6975P-C).", "pydefect, finite-size charge corrections, 10 runs: 2 s each on 4 vCPUs (AMD EPYC), summing to 20 s.", "Its runs, timed or not, include those on the perfect crystal, and the semilocal search for the defect's structures."]}}